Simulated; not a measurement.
{"formula": "MgGeTe2", "space_group": "R-3m", "property": "doping limits", "method": {"name": "r²SCAN+rVV10 supercells of the charged native defects, at one k-point, corrected for their size, and set against HSE06's band edges", "program": "VASP 6.6.1, with our DFT code for the band edges and the permittivity, and pydefect 0.10.1 for the correction", "known_error": "Where two crystals' limits differed by 0.75 eV or more, the one with the lower value had reached the higher measured carrier density in 26 of 26 p-type pairs, mostly against three oxides, and 36 of 47 n-type ones, and in wide gaps the limits can be too hopeful by 0.7 eV or more."}, "notes": ["A limit is the Fermi level at which the first of these native defects costs nothing, and says nothing of whether a dopant dissolves or is shallow."], "caution": "Some of these results are doubtful; see the notes after them.", "values": {"host_band_gap_eV": 0.63, "p_type_limit_above_valence_band_eV": -0.08, "n_type_limit_below_conduction_band_eV": 0.73, "growth_for_these_limits": "the best for each doping"}, "structure": {"cell": {"a": 4.226, "c": 20.531}, "sites": [["Mg", "3a", 0, 0, 0], ["Ge", "3b", 0, 0, 0.5], ["Te", "6c", 0, 0, 0.2508]], "relaxed_in": "r²SCAN+rVV10", "starting_structure": "a calculated one from the Alexandria database"}, "ground_state": {"method": "r²SCAN+rVV10", "program": "our DFT code", "energy_above_hull_meV_per_atom": 80, "magnetic_order": "none"}, "notes_on_the_results": {"notes": ["The limits are from vacancies of Mg, Ge and Te; interstitial Mg, Ge and Te; the antisites Te on Mg, Te on Ge, Mg on Te, Ge on Mg and Ge on Te. Net charges are in brackets, with any spin. With its electrons paired, each is taken at its usual charges, or, if it has none, at growing charges of both signs, up to one that is too great for it, and beyond 4 only as far as its ions' full charges lead. Unpaired electrons are tried where one of those states has a level for them. A listed state needn't be the defect's stable one anywhere in the gap, and at a high charge may include carriers that the host traps beside it. The supercell has 48 atoms, and its images lie 11.1 Å apart. There, at one mean-value k-point, away from Γ, VASP relaxed 30 defect structures with PBEsol, and then, with r²SCAN+rVV10, each defect's best at each charge that it held. A relaxation stops, often at its first step in the second functional, once it is predicted to gain under 4 meV more in the first or 8 meV in the second, and that gain is counted. One that runs out of steps may have up to 50 meV left. The size correction (after Kumagai and Oba) uses a static permittivity of 61 to over 200 by axis.", "Aligned by the mean electrostatic potential, HSE06's valence-band top lies 0.19 eV below r²SCAN+rVV10's, and its conduction-band bottom 0.02 eV above r²SCAN+rVV10's, whose gap is 0.42 eV with the supercell's settings. These values leave out spin–orbit coupling, which narrows the ground state's gap by 0.07 eV. The chemical potentials are bounded by the crystal's competing phases, calculated in our DFT code with r²SCAN+rVV10 at 0 K. Any lower form of its own formula is ignored. These energies put the crystal 80 meV per atom above its competing phases of other formulas, so it is taken as level with them, which narrows the chemical potentials' range or fixes them. No growth is in equilibrium with so unstable a crystal. Its own atoms' chemical potentials are on average 0.08 eV higher than those that are used, and one element's may be many times that, which could shift a limit either way.", "p-type limit: −0.08 eV, counted from the valence-band top into the gap, and so inside the band. Only with the Fermi level there would Te on Mg (2+) cost nothing. By HSE06's edges that is too near the edge to tell whether p-type doping is hindered. This is with chemical potentials, counted from the elements at 0 K, of −1.92 eV for Mg, 0.00 eV for Ge and −0.14 eV for Te, in equilibrium with elemental Ge, solid GeTe from Alexandria and solid MgTe from the Materials Project. The limit depends on how stable solid GeTe really is, for which only a predicted structure was used.", "In that growth, with the Fermi level at the valence-band top, the formation energies, in the order in which the donors would pin it, are 0.16 eV for Te on Mg (2+), 1.41 eV for interstitial Ge (4+), 0.77 eV for interstitial Mg (2+), 0.93 eV for Te on Ge (2+), 2.10 eV for Mg on Te (4+), 1.11 eV for the Te vacancy (2+), 1.24 eV for interstitial Ge (2+) and 2.77 eV for Mg on Te (2+). Where a defect costs more at a greater charge, by these energies it never takes that charge with the Fermi level in the gap. Te on Mg (2+) has 6 Te at 3.01 to 3.06 Å, where Mg had 6 Te at 2.97 Å.", "n-type limit: 0.73 eV, counted from the conduction-band bottom into the gap. With the Fermi level there, the Mg vacancy (2−) costs nothing. This is in the same growth. The limit depends on how stable solid GeTe really is, for which only a predicted structure was used.", "In that growth, with the Fermi level at the conduction-band bottom, the formation energies, in the order in which the acceptors would pin it, are −1.47 eV for the Mg vacancy (2−), −1.36 eV for the Ge vacancy (2−), 0.85 eV for Ge on Te (2−) and 2.53 eV for interstitial Te (2−). Around the Mg vacancy (2−), its 6 nearest Te (at first 2.97 Å away) move about 0.05 Å outwards.", "The Te vacancy (3+), interstitial Ge (3+), Te on Mg (4+), Te on Mg (3+), Ge on Mg (2+) and Ge on Mg (+) are left out, since each doesn't hold that charge here, and takes electrons from the valence band or from distant atoms. The Te vacancy (2−), the Te vacancy (−), interstitial Te (−), Mg on Te (2−) and Mg on Te (−) are left out, since each doesn't hold that charge here, and gives electrons to the conduction band or to distant atoms. Whether a defect holds a charge was tested only in PBEsol or r²SCAN, so a state that is left out might be held with the Fermi level between r²SCAN's band edge and HSE06's. The p-type limit lies beyond r²SCAN's own band edge, so such a state could pin the Fermi level sooner. A hole or an electron in a wide orbital that is made of a band's own states is taken to move with that band's edge from r²SCAN to HSE06. The formation energies above include that change, which is 0.04 eV for interstitial Te (2−).", "The remaining notes are on the crystal's structure and ground state.", "In r²SCAN+rVV10, a gap as narrow as this crystal's is often half the real one, or less."]}, "run_times": {"this_property": ["Our DFT code, r²SCAN single point, 2 runs (4 atoms): 5 s (108 k-points) and 5 s (392 k-points) on 4 vCPUs (AMD EPYC).", "Our DFT code, r²SCAN single point with band energies, 5 runs (4 atoms): from 5 s (242 k-points, bands at 19 k-points) to 9 s (242 k-points, bands at 150 k-points) on 4 vCPUs, summing to 33 s.", "Our DFT code, HSE06 single point with band energies (4 atoms, 196 k-points, bands at 7 k-points): 70 s on 16 vCPUs (Intel Xeon).", "Our DFT code, r²SCAN DFPT Γ-point phonons, permittivity and Born charges with their ground state (4 atoms, 196 k-points, 784-point k-mesh for the density and further k-points of its own for the field's response): 92 s on 4 vCPUs (Intel Xeon).", "Our DFT code, r²SCAN DFPT Γ-point phonons with their ground state (4 atoms, 500 k-points): 17 s on 16 vCPUs (Intel Xeon).", "pydefect, finite-size charge corrections, 42 runs: 2 to 3 s each on 4 vCPUs, summing to 1.7 min.", "Its runs, timed or not, include those on the perfect crystal, and any on an element, but not those behind its hull of competing phases."]}}